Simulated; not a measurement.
{"formula": "Sc2GeTe4", "space_group": "C2/m", "property": "self-trapping of a carrier as a small polaron", "of": {"carrier": "electron"}, "method": {"name": "r²SCAN+rVV10 supercell at one k-point, searched from several distortions in PBEsol, with the carrier's self-interaction avoided by taking its energy from an orbital of the distorted, neutral cell and its forces from a run with a twentieth of it", "program": "VASP 6.6.1, with our DFT code for the permittivities", "known_error": "In 34 cases in oxides and halides, of which only three were free holes, it agreed with measurement on whether a carrier traps itself."}, "notes": ["A starting distortion around a single atom was calculated for Sc, and for no other element.", "The values leave out spin–orbit coupling.", "The remaining notes are on the crystal's structure and ground state.", "With spin–orbit coupling a gap in r²SCAN+rVV10 is usually too narrow, so it needn't be nearer the real one than the gap without."], "caution": "The crystal's structure or ground state is in some doubt; see the notes after the results.", "structure": {"cell": {"a": 15.418, "b": 4.139, "c": 7.21, "beta": 116.27}, "sites": [["Sc", "4i", 0.2596, 0, 0.2782], ["Ge", "2a", 0, 0, 0], ["Te", "4i", 0.1211, 0, 0.4554], ["Te", "4i", 0.3653, 0, 0.0242]], "relaxed_in": "r²SCAN+rVV10", "starting_structure": "a calculated one from the Alexandria database"}, "values": {"trapping_energy_eV": 0.0}, "ground_state": {"method": "r²SCAN+rVV10", "program": "our DFT code", "energy_above_hull_meV_per_atom": 52, "magnetic_order": "none"}, "notes_on_the_results": {"notes": ["The supercell has 56 atoms, and its images lie 11.0 Å apart. In that cell, at one mean-value k-point, away from Γ, VASP relaxed two starting distortions with PBEsol, in which none bound the electron, and then the likeliest of them with r²SCAN+rVV10. In r²SCAN+rVV10, at that k-point, the undistorted cell's lowest empty orbital is 77% on Sc, 13% on Te and 10% on Ge, counting only what lies within spheres about the atoms, which would miss much of it if it is s-like.", "No self-trapped electron was found. From the likeliest starting structure it spread too far to count as localised in both functionals, even when the forces that it exerts on the atoms were artificially increased. So the trapping energy is given as 0. A large polaron, wider than the cell, isn't ruled out.", "The remaining notes are on the crystal's structure and ground state.", "In r²SCAN+rVV10, a gap as narrow as this crystal's is often half the real one, or less."]}, "run_times": {"this_property": ["Our DFT code, r²SCAN single point, 2 runs (7 atoms): 8 s (48 k-points) and 14 s (200 k-points) on 4 vCPUs.", "Our DFT code, r²SCAN single point with band energies, 3 runs (7 atoms, 135 k-points): from 15 s (bands at 205 k-points) to 39 s (bands at 52 k-points) on 4 vCPUs, summing to 74 s.", "Our DFT code, r²SCAN DFPT Γ-point phonons, permittivity and Born charges with their ground state (7 atoms, 135 k-points, 525-point k-mesh for the density and further k-points of its own for the field's response): 1.7 min on 16 vCPUs (Intel Xeon)."]}}